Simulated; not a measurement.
{"formula": "LiAg2Al", "space_group": "Fm-3m", "property": "relaxed structure and formation energy", "method": {"name": "r²SCAN", "program": "dft", "known_error": "On alloys and other crystals with few anions or none in our tests, it missed measured formation enthalpies by 0.05 eV per atom and volumes by 1.5% on average. Its competing phases and elements may have used one too. Put on one zero, their energies agreed within 0.13 meV per atom in nine of ten, but about one magnetic run in fifty ended in another state."}, "notes": ["A learned potential took the relaxation's first steps, and DFT finished it. No distortion of lower symmetry was looked for, except any that an order of spins or orbitals brings, so the crystal may be unstable against one.", "The hull is built from a list of measured and predicted phases of these elements, in the same method. Most of those were relaxed by a learned potential and then loosely by DFT, which in a few left the potential's cell as it was.", "In our tests the cohesive energies of 22 transition metals missed by 0.4 eV per atom on average, and a compound carries its elements' errors in proportion.", "The states at the Fermi level are averaged over about 0.1 eV.", "The formation energy is relative to bcc Li, fcc Ag and fcc Al.", "Our list of phases has no other structure of this formula, so none was compared."], "structure": {"cell": {"a": 6.285}, "sites": [["Li", "4a", 0, 0, 0], ["Ag", "8c", 0.25, 0.25, 0.25], ["Al", "4b", 0.5, 0.5, 0.5]], "relaxed_in": "r²SCAN", "before_relaxation": {"source": "a measured one from the Crystallography Open Database", "space_group": "Fm-3m", "cell": {"a": 6.316}, "sites": [["Li", "4a", 0, 0, 0], ["Ag", "8c", 0.25, 0.25, 0.25], ["Al", "4b", 0.5, 0.5, 0.5]]}}, "values": {"formation_energy_eV_per_atom": -0.219, "energy_above_hull_meV_per_atom": 0, "cohesive_energy_eV_per_atom": 2.95, "band_gap_eV": 0.0, "states_at_fermi_level_per_eV_per_atom": 0.26, "unenhanced_sommerfeld_coefficient_mJ_per_K2_per_mol_of_atoms": 0.61, "density_g_per_cm3": 6.68, "volume_Å3_per_atom": 15.52, "magnetic_order": "none", "dimensions_of_bonding": 3, "is_polar": false, "nearest_neighbours_Å": {"Ag–Al": 2.72, "Li–Ag": 2.72}, "neighbours": {"Li": "8 Ag at 2.72 Å and 6 Al at 3.14 Å", "Ag": "4 Li at 2.72 Å, 4 Al at 2.72 Å and 6 Ag at 3.14 Å", "Al": "8 Ag at 2.72 Å and 6 Li at 3.14 Å"}, "lowest_mixture_of_other_formulas": [{"formula": "LiAg3Al", "space_group": "Cmcm", "share_of_atoms": 0.625, "formation_energy_eV_per_atom": -0.17, "structure_is_from": "Alexandria"}, {"formula": "LiAgAl", "space_group": "P-3m1", "share_of_atoms": 0.375, "formation_energy_eV_per_atom": -0.217, "structure_is_by_analogy": true}], "energy_above_that_mixture_meV_per_atom": -31}, "measured": ["Measured at an unlisted temperature: a = 6.316 Å (Lacroix-Orio et al., Solid State Sciences, 2004; COD 1509977). The relaxed volume is 1.5% smaller.", "Measured: volume 15.74 Å³/atom (diffraction)."], "notes_on_the_results": {"notes": ["The relaxed crystal is itself among the listed phases, one from the Materials Project, and the Materials Project or the COD lists a sample in its space group.", "No lower state came from starting with parallel spins."]}, "run_times": {"relaxation_and_ground_state": ["r²SCAN single point, 4 runs (4 atoms): from 5 s (5×5×5 k-mesh, spin-polarised) to 6 s (8×8×8 k-mesh, spin-polarised, light settings) on 4 vCPUs (AMD EPYC), summing to 22 s.", "r²SCAN relaxation, 2 runs (4 atoms): 6 s (9×9×9 k-mesh, 4 steps) and 13 s (15×15×15 k-mesh, 6 steps) on 4 vCPUs (AMD EPYC).", "r²SCAN single point with band energies (4 atoms, 9×9×9 k-mesh, bands at 132 k-points): 6 s on 4 vCPUs (AMD EPYC).", "Together these used 3.1 vCPU-minutes."]}}